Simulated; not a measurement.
{"formula": "NaInS2", "space_group": "R-3m", "property": "lattice thermal conductivity", "of": {"temperature_K": 300}, "method": {"name": "the phonons' Boltzmann equation with three-phonon, four-phonon and isotope scattering, and wave-like tunnelling between branches, on forces from r²SCAN", "program": "The DFT code, phono3py 4.13 and FourPhonon 1.3, with our own scripts for the force constants", "known_error": "In our test of r²SCAN near 300 K on 44 crystals that are bonded in three dimensions, it lay typically 13% above single crystals' measured values and 50% above polycrystals', and one in ten was off by a factor of 2."}, "notes": ["The conductivity is a mean over directions, for the perfect lattice as it is at 0 K, whether or not that survives to this temperature.", "The force constants were fitted to the forces in 108 randomly displaced supercells, with Born charges found by perturbation theory with r²SCAN.", "The strongest bonds set the cubic forces' share, which says little of a loosely held atom.", "The carriers' medians are weighted by the heat that each mode carries, and that of the free path needn't be the product of the other two. These medians follow whichever modes still carry the heat, so more scattering can raise them.", "Branches are counted from the lowest at each wavevector.", "The phonons' mesh has 3,969 wavevectors, and a listed mode's share of the heat is that of all its equivalent wavevectors together. The modes nearest Γ also stand for the longer waves that the mesh misses, so their shares, and those of the lowest frequencies, depend on the mesh.", "Tunnelling between branches is in the conductivity, and is left out of the shares of the heat and of the medians.", "Wavevectors q are in the reciprocal axes of the conventional cell.", "The remaining notes are on the crystal's structure and ground state.", "The gap in r²SCAN is typically 20 to 30% too narrow, by our tests."], "caution": "The crystal's structure or ground state is in some doubt; see the notes after the results.", "values": {"conductivity_W_per_m_K": 2.9, "conductivity_by_axis_W_per_m_K": {"a": 3.4, "b": 3.4, "c": 1.9}, "isotopically_pure_conductivity_W_per_m_K": 2.9, "conductivity_in_100_nm_grains_W_per_m_K": 2.2, "conductivity_by_axis_within_one_100_nm_grain_W_per_m_K": {"a": 2.7, "b": 2.7, "c": 1.1}, "frequency_below_which_heat_is_carried_in_100_nm_grains_cm-1": {"50%": 80, "90%": 202}, "percent_of_heat_by_the_lowest_three_branches_in_100_nm_grains": 73, "lattice_thermal_diffusivity_mm2_per_s": 1.6, "isochoric_heat_capacity_MJ_per_m3_K": 1.84, "heat_carriers": {"median_free_path_nm": 12, "median_speed_km_per_s": 2.5, "median_lifetime_ps": 4.7, "percent_of_heat_capacity_that_carries_half_the_heat": 1.6}, "frequency_below_which_heat_is_carried_cm-1": {"50%": 66, "90%": 182}, "percent_of_heat_by_frequency_cm-1": {"0 to 25": 18, "25 to 50": 21, "50 to 75": 19, "75 to 100": 15, "100 to 125": 6, "125 to 150": 5, "150 to 175": 4, "175 to 200": 3, "200 to 225": 4, "over 225": 4}, "percent_of_heat_by_branch": {"1": 14, "2": 32, "3": 34, "4": 4, "5": 4, "6": 3, "7 to 12": 11}, "modes_that_carry_the_most_heat": [{"branch": 3, "at": "q = (1/21, 0, 0)", "equivalent_wavevectors": 6, "frequency_cm-1": 26, "speed_km_per_s": 5.3, "lifetime_ps": 44, "percent_of_heat": 5.6}, {"branch": 3, "at": "q = (0, 0, 1/3)", "equivalent_wavevectors": 2, "frequency_cm-1": 25, "speed_km_per_s": 4.3, "lifetime_ps": 120, "percent_of_heat": 4.5}, {"branch": 2, "at": "q = (0, 1/21, 1/3)", "equivalent_wavevectors": 6, "frequency_cm-1": 21, "speed_km_per_s": 2.8, "lifetime_ps": 100, "percent_of_heat": 3.7}, {"branch": 2, "at": "q = (1/21, 0, 1/3)", "equivalent_wavevectors": 6, "frequency_cm-1": 21, "speed_km_per_s": 2.9, "lifetime_ps": 98, "percent_of_heat": 3.7}, {"branch": 2, "at": "q = (1/21, 0, 0)", "equivalent_wavevectors": 6, "frequency_cm-1": 14, "speed_km_per_s": 3.0, "lifetime_ps": 60, "percent_of_heat": 2.4}, {"branch": 3, "at": "q = (0, 1/21, 1/3)", "equivalent_wavevectors": 6, "frequency_cm-1": 34, "speed_km_per_s": 4.5, "lifetime_ps": 16, "percent_of_heat": 1.4}, {"branch": 1, "at": "q = (1/21, 0, 1/3)", "equivalent_wavevectors": 6, "frequency_cm-1": 20, "speed_km_per_s": 2.6, "lifetime_ps": 43, "percent_of_heat": 1.3}, {"branch": 3, "at": "q = (2/21, 1/21, 0)", "equivalent_wavevectors": 12, "frequency_cm-1": 66, "speed_km_per_s": 4.7, "lifetime_ps": 8.0, "percent_of_heat": 1.1}], "heat_capacity_weighted_anharmonic_linewidth_percent_of_frequency": 3.7, "cubic_forces_at_classical_thermal_displacements_percent_of_harmonic": 22, "four_phonon_percent_of_heat_carrying_phonons_scattering": 9, "tunnelling_percent_of_conductivity": 6}, "structure": {"cell": {"a": 3.822, "c": 19.915}, "sites": [["Na", "3a", 0, 0, 0], ["In", "3b", 0, 0, 0.5], ["S", "6c", 0, 0, 0.24]], "relaxed_in": "r²SCAN", "starting_structure": "a measured one from the Crystallography Open Database"}, "ground_state": {"method": "r²SCAN", "program": "dft", "energy_above_hull_meV_per_atom": 0, "magnetic_order": "none"}, "notes_on_the_results": {"notes": ["The conductivity would be 11% higher without four-phonon scattering, and 1% lower in the relaxation-time approximation.", "Our own correction for the longest sound waves, which phono3py's mesh samples poorly, gives 10% of the conductivity.", "The grains' walls are taken to scatter every phonon. The conductivity in grains includes 0.17 W/(m K) of tunnelling, which was calculated again with the walls' scattering added to the modes' widths. The values by axis within one grain include tunnelling.", "Tunnelling isn't calculated again for the mean values without four-phonon scattering and with one isotope of each element, but is held at 0.17 W/(m K).", "By the fitted force constants, the lowest optical mode at Γ is 124 cm⁻¹, moving the atoms mostly perpendicular to c, with 76% of its kinetic energy on Na and 23% on In; and the lowest mode of the waves that double the cell, at q = (0, 0, 3/2), is 47 cm⁻¹, moving the atoms mostly perpendicular to c, with 73% of its kinetic energy on In and 27% on S. A mode can be low because its atoms are heavy, so these shares needn't show which atom is held most loosely.", "A separate calculation of its harmonic spectrum, by frozen waves, found no imaginary mode at its own wavevectors.", "The remaining notes are on the crystal's structure and ground state.", "Learned potentials relaxed some other structures of this formula and put them higher, and DFT didn't calculate them, so one may still be lower."]}, "run_times": {"this_property": ["Drawing of randomly displaced supercells: 1 s on 4 vCPUs (Intel Xeon).", "r²SCAN single point, 104 runs: from 8 s (16 atoms, 20 k-points) to 20 s (32 atoms, 12 k-points) on 4 vCPUs (AMD EPYC), summing to 25 min.", "r²SCAN single point, 8 runs: from 8 s (28 atoms, 18 k-points) to 12 s (32 atoms, 24 k-points) on 16 vCPUs (AMD EPYC), summing to 74 s.", "r²SCAN DFPT permittivity and Born charges with their ground state (4 atoms, 196 k-points, further k-points of its own for the field's response): 26 s on 4 vCPUs (AMD EPYC).", "phono3py and FourPhonon, phonon Boltzmann transport with three-phonon scattering and randomly sampled four-phonon processes, after a fit of force constants to given forces (4 atoms, 3,969 three-phonon q-points): 3.6 min on 16 vCPUs (Intel Xeon).", "Together these used 3.0 vCPU-hours."]}}